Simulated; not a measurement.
{"film": "amorphous Ga–Zn oxide (Ga:Zn = 2:1)", "defect": "one H in an oxygen vacancy", "series": "Single H atoms in oxygen vacancies in amorphous Ga–Zn oxide (Ga:Zn = 2:1), from site to site", "method": "Plane-wave PAW DFT in our DFT code, at the one k-point (¼, ¼, ¼) and at the film's own fixed lattice. r²SCAN found the structures, with the middle of a smooth cutoff at 330 eV in the searches and then at 540 eV. HSE06, DD-PBE0 and HISS are single points at those structures, at 510 eV. DD-PBE0 has 1/ε∞ = 0.313 of exact exchange, by the film's calculated ε∞, and HISS is a double range-separated hybrid. An even number of electrons was relaxed without spin, and then tested for a lower magnetic state in r²SCAN, but in the hybrids only at saddles with a narrow gap. \"HSE06, relaxed\" is no single point, but has each structure converged again in HSE06. At each charge DFT relaxed starting structures about the site, and for a full shell that stayed there a learned potential proposed more. The lowest form at the site was taken, which needn't be the lowest in the cell. Where hops were searched, it then settled, step by step, into any lower minimum that it reaches with its electrons kept, either over less than 0.2 eV or, if that minimum is no hop away, by a way no higher than its lowest hop. Values are for the settled form unless they say otherwise. Only forms with the H on metal were searched, and a hydroxyl beside trapped electrons may lie lower. Further electrons count as the defect's if a metal within 4.2 Å of the H has a good share of them, so their trap may be a new bond beside it. Some starts at −1 moved metals or an O by 1 to 3 Å to make room for one, and how fast such a form arises is unknown. The learned potential followed up only the first round of those starts, and only where that gave a new or lower form. A formation energy has the Fermi level at the conduction edge, counts O from ½O₂ and H from ½H₂ at rest, and has Kumagai and Oba's correction for a charge's images. A level (q/q′) is the Fermi level at which those charges tie. Levels are counted from the same method's conduction edge in the perfect cell, with its atoms at rest, so a negative one is in the gap and a positive one in the band. That edge is at Γ, from a 2×2×2 mesh. Electrons that spread over more than a quarter of the atoms are the band's, and give no value. Atoms' shares and charges, lengths and harmonic wavenumbers are r²SCAN's. A free energy adds the ideal gas and three modes for each atom that comes or goes, and no other change in the film's vibrations or edges. To see whether the glass itself had relaxed, each full shell's form was undone, with any missing O put back in the best of up to 25 holes. A form one hop away wasn't, and may include such a gain. It's the end of one of the lowest few hops, and others may end lower. In, Ga and Zn count as bonded to O within 2.65, 2.35 and 2.5 Å, and to H within 2.45, 2.2 and 2.25. A bond to O is broken or made if it passes that by 0.15 Å on both sides. Coordinates are in Å from the O, the vacant site, the H or the middle of two H.", "film's_making": "The film is modelled by 8 cubic, periodic and stoichiometric cells of 168 atoms, with no surface and no hydrogen of their own. A learned potential cooled each from a melt, at 10 K/ps from 1,900 to 700 K, at no pressure. r²SCAN relaxed the cells to zero pressure, though a cube keeps a shear stress of about 1 GPa, and aged them: it put a vacancy (neutral, and +2) or a proton at each O, or a hydride beside each metal atom, relaxed, undid that and relaxed again, and kept any form that was over 0.04 eV lower with no O–O or metal–metal bond. A wider search can still find lower ones. A sputtered or ALD film isn't made so, and its structure may differ.", "known_errors": "At 34 sites r²SCAN's search was repeated with twice the effort and another seed. Of their 60 forms, 49 kept their energy within 0.05 eV. Seven came out lower, by up to 0.4 eV (about 30% of r²SCAN's gap), and four higher, by up to 0.75. Forms in five compositions were relaxed again in cells eight times as large, in r²SCAN at the lower cutoff and with no new search. Some bare vacancies then gave their electrons to the band, and fell by 0.4 to 1.5 eV (30% of r²SCAN's gap or more), so the small cell can hold forms that a film wouldn't. They were all three neutral ones whose filled level lay within 0.3 eV of the conduction edge, three of 13 from there to 0.7, and seven of nine at +1 within 0.6, but none of 13 deeper forms. With electrons kept at the defect, 39 levels moved by 0.05 eV (root mean square; 4% of that gap), and 81 formation energies by 0.06, but 20 others, in which more than five atoms move over 0.5 Å, by 0.18 (15%). At the same structures, 16 r²SCAN levels differed in VASP by 0.04 eV, and 40 formation energies by 0.07 (root mean squares; 3 and 5% of the gap). From each method's conduction edge, 29 levels lay on average 0.57 eV higher in r²SCAN than in the RPA with G₀W₀'s edge, and 0.40 higher in HSE06 (19 and 14% of G₀W₀'s gap). DD-PBE0's and HISS's differed from the RPA's by 2 and 5% of it (root mean squares), though their gaps are 17% wider. Those tests were made before starts that rearrange the film were added at −1. With about twice the starts, that form's energy then stayed within 0.05 eV at 11 of 16 sites, fell at two, by up to 0.7 eV (about half of r²SCAN's gap), and rose at three, by up to 0.5. In cells eight times as large, 20 forms with two electrons trapped beside one H were relaxed again too. Five of the nine whose filled level lay over r²SCAN's conduction edge or within 0.3 eV of it gave them to the band, but none of 11 deeper ones. With their electrons kept, their levels moved by 0.05 eV (root mean square; 3% of r²SCAN's gap). ", "lab_check": "We found no measured thermodynamic level or formation energy of this defect in an amorphous film, so those and their trends with composition are unchecked. In crystalline ZnO, r²SCAN makes H on an O site a shallow donor, as is observed. Five of hydrogen's harmonic wavenumbers in crystalline ZnO and In₂O₃ were 5.3% from measured ones in r²SCAN (root mean square, with the stretches' anharmonicity taken out), which just misses our bar of 5%. This defect's two were 8% low and 5% high. HSE06's gap of amorphous InGaZnO₄ is 21% under measured ones, and DD-PBE0's and HISS's are 8 to 9% over.", "cell": {"atoms": "Ga48 Zn24 O96", "side_Å": 12.83, "film's_density_g/cm³": 5.08}, "site": "cell 1, site 114 (Ga3), an O that was chosen at random, apart from its cell's others", "that_O_in_the_perfect_film": {"its_metals_(and_how_many_O_each_has)": "Ga at 1.84 Å (4 O), Ga at 1.86 Å (5 O), Ga at 1.87 Å (4 O)", "Bader_charge_e": -1.32, "electron's_potential_energy_over_the_mean_at_O_eV": -0.38, "atoms_within_3.5_Å_xyz": "O 0.00 0.00 0.00; Ga 1.20 -0.60 1.27; Ga -0.19 1.63 -0.88; Ga -1.32 -1.29 0.32; O -0.07 -2.01 1.56; O 1.40 1.11 -2.06; O -1.86 2.00 0.16; O -1.47 -2.15 -1.28; O -2.44 -0.39 1.53; O 1.35 0.55 2.63; O -1.13 1.38 -2.51; O 0.54 3.21 -0.22; Ga -2.26 1.49 1.89; O 1.87 -2.36 -1.40; O 2.94 -1.13 1.06; Zn 0.21 -2.38 -2.33"}, "cell's_gap_eV": {"r²SCAN": 2.09, "HSE06": 3.31, "DD-PBE0": 4.66, "HISS": 4.27, "HSE06, relaxed": 3.34}, "calculated_static_permittivity_in_the_correction": 10.4, "charges": [{"charge": "+1", "starting_structures": "28", "hydrogen_is": "H on metal", "hydrogen": [{"nearest_O_Å": 2.497, "its_metals": "Ga at 1.64 Å (3 O), Ga at 1.87 Å (4 O)", "Bader_charge_e": -0.47}], "from_the_chosen_site_Å": 0.29, "film's_change": {"furthest_move": "Ga by 0.46 Å", "bonds_made": "1 Ga–O"}, "atoms_within_3.5_Å_xyz": "H 0.00 0.00 0.00; Ga 0.93 -0.70 1.16; Ga -0.39 1.55 -0.97; O 1.11 0.88 -2.06; Ga -1.78 -1.82 0.42; O -0.26 -2.14 1.43; O -2.02 1.76 0.11; O 1.09 0.39 2.57; O -2.62 -0.55 1.52; O 0.33 3.09 -0.27; O 2.67 -1.27 1.00; O -1.67 -2.28 -1.33; O -1.37 1.23 -2.55; O 1.63 -2.48 -1.44; O 3.01 1.37 -0.12; Ga -2.47 1.33 1.87", "H's_wavenumbers_cm⁻¹": [1659, 780, 680], "formation_energy_eV": {"r²SCAN": 4.64, "HSE06": 4.82, "DD-PBE0": 5.46, "HISS": 5.51, "HSE06, relaxed": 4.83}, "of_which_the_images'_correction_in_r²SCAN_eV": 0.13, "a_lower_form_one_hop_away": {"hop": "from H on metal to a hydroxyl", "barrier_in_r²SCAN_eV": 1.09, "formation_energy_eV": {"r²SCAN": 4.37, "HSE06": 4.48, "DD-PBE0": 5.16, "HISS": 5.27, "HSE06, relaxed": 4.49}}, "to_add_for_a_free_energy_eV": {"for its O, against 0.2 bar of O₂": {"100 °C": -0.41}, "for its H, against 0.05 bar of H₂": {"100 °C": 0.31}, "note": "Those two gases can't be in equilibrium together. In H₂, water sets a far lower potential for O, which wasn't calculated."}}, {"charge": "0", "starting_structures": "11, of which 4 gave electrons to the conduction band", "hydrogen_is": "H on metal", "hydrogen": [{"nearest_O_Å": 2.472, "its_metals": "Ga at 1.65 Å (4 O), Ga at 1.79 Å (4 O)", "Bader_charge_e": -0.47}], "trapped_electrons": {"of_the_highest_filled_level": "Ga with 3 O has 33% (and gains 0.53 e), Ga with 4 O has 7% (and gains 0.19 e)", "closest_of_those_metals": "Ga–Ga at 3.04 Å, against 3.39 in the perfect film"}, "from_the_chosen_site_Å": 0.8, "film's_change": {"furthest_move": "Ga by 0.27 Å"}, "trapped_electrons'_Kohn–Sham_level_eV": {"r²SCAN": -0.48, "HSE06": -1.1, "DD-PBE0": -2.27, "HISS": -1.72, "HSE06, relaxed": -1.09}, "formation_energy_eV": {"r²SCAN": 5.46, "HSE06": 5.43, "DD-PBE0": 5.55, "HISS": 5.84, "HSE06, relaxed": 5.43}}, {"charge": "−1", "starting_structures": "54, of which 10 gave electrons to the conduction band, 9 trapped their charge elsewhere in the film and 4 went to another place or bonding", "hydrogen_is": "H on metal", "hydrogen": [{"nearest_O_Å": 2.576, "its_metals": "Ga at 1.54 Å (4 O)", "Bader_charge_e": -0.35}], "trapped_electrons": {"of_the_highest_filled_level": "Ga with 3 O has 20% (and gains 0.67 e), Ga with 4 O has 16% (and gains 0.56 e)", "closest_of_those_metals": "Ga–Ga at 2.53 Å, against 3.39 in the perfect film"}, "from_the_chosen_site_Å": 2.63, "film's_change": {"furthest_move": "Ga by 0.50 Å", "bonds_made": "1 Ga–O"}, "atoms_within_3.5_Å_xyz": "H 0.00 0.00 0.00; Ga 0.82 -1.02 0.82; O 1.29 -2.13 -0.67; O 0.17 0.06 2.58; O 0.75 2.39 0.95; O 1.52 1.75 -1.73; O -0.44 -2.51 1.62; Ga 2.47 1.85 0.00; Ga 0.25 1.90 2.67; O 2.37 -1.38 1.90; Ga -1.05 -1.22 2.93; Ga -0.55 3.35 0.09; Ga 0.04 -3.21 -1.35", "H's_wavenumbers_cm⁻¹": [1956, 816, 461], "trapped_electrons'_Kohn–Sham_level_eV": {"r²SCAN": -1.28, "HSE06": -2.07, "DD-PBE0": -3.27, "HISS": -2.73, "HSE06, relaxed": -2.06}, "formation_energy_eV": {"r²SCAN": 4.83, "HSE06": 4.48, "DD-PBE0": 4.05, "HISS": 4.5, "HSE06, relaxed": 4.45}, "of_which_the_images'_correction_in_r²SCAN_eV": 0.15, "to_add_for_a_free_energy_eV": {"for its O, against 0.2 bar of O₂": {"100 °C": -0.41}, "for its H, against 0.05 bar of H₂": {"100 °C": 0.31}, "note": "Those two gases can't be in equilibrium together. In H₂, water sets a far lower potential for O, which wasn't calculated."}}], "level_(+1/−1)_from_the_conduction_edge_eV": {"r²SCAN": 0.1, "HSE06": -0.17, "DD-PBE0": -0.71, "HISS": -0.5, "HSE06, relaxed": -0.19}, "that_level_with_the_lower_forms_one_hop_away_eV": {"r²SCAN": 0.23, "HSE06": 0.0, "DD-PBE0": -0.56, "HISS": -0.38, "HSE06, relaxed": -0.02}, "stable_charge_at_the_conduction_edge,_before_any_hop": {"r²SCAN": "+1", "HSE06": "−1", "DD-PBE0": "−1", "HISS": "−1", "HSE06, relaxed": "−1"}, "those_methods_agree_on_it": false, "formation_energy_of_this_site's_vacancy_with_no_H,_before_any_settling_elsewhere,_by_charge_eV": {"+2": {"r²SCAN": 5.82, "HSE06": 6.17, "DD-PBE0": 7.35, "HISS": 7.24, "HSE06, relaxed": 6.21}, "0": {"r²SCAN": 4.49, "HSE06": 4.35, "DD-PBE0": 4.5, "HISS": 4.8, "HSE06, relaxed": 4.34}}, "energy_of_filling_it_from_H₂,_for_each_H,_with_electrons_at_the_conduction_edge_eV": {"from charge 0 to +1": {"r²SCAN": 0.15, "HSE06": 0.47, "DD-PBE0": 0.96, "HISS": 0.7, "HSE06, relaxed": 0.49}, "from charge +2 to +1": {"r²SCAN": -1.17, "HSE06": -1.35, "DD-PBE0": -1.89, "HISS": -1.74, "HSE06, relaxed": -1.38}}, "notes": ["At charge 0, in r²SCAN, the highest filled level lies over the conduction edge or within 0.6 eV of it, so in a larger cell the band may take its electrons.", "At charge −1, a start whose charge was trapped further off, and so doesn't count as this defect's, lay 0.8 eV lower in the search."], "note_on_the_runs": "A run of rough relaxations has up to four, with the time of all and the steps of the longest.", "run_times": ["rough r²SCAN relaxations of a search, in our DFT code, 36 runs (168 atoms): 72 to 1,473 s each on 4 vCPUs (AMD EPYC, Intel Xeon).", "relaxations with a learned potential, and not DFT, 2 runs (168 atoms): 6 s each on one shared H100.", "r²SCAN relaxation and single point, in our DFT code, 3 runs (168 atoms): 168 to 458 s each on 8 vCPUs (AMD EPYC, Intel Xeon).", "single points in HSE06, DD-PBE0, HISS, with the search for lower states, in our DFT code, 3 runs (168 atoms): 46 to 132 s each on one H100.", "HSE06 relaxation and single point, in our DFT code, 3 runs (168 atoms): 28 to 57 s each on one H100.", "r²SCAN force constants by finite differences, in our DFT code, 3 runs (168 atoms): 260 to 596 s each on 8 vCPUs (AMD EPYC, Intel Xeon).", "the molecule O₂ in each method, in our DFT code (2 atoms): 43 s on one H200.", "the molecule H₂ in each method, in our DFT code (2 atoms): 56 s on one H200.", "rough r²SCAN relaxations of a search, in our DFT code (168 atoms): 7 s on one H200.", "r²SCAN relaxation and single point, in our DFT code (168 atoms): 11 s on one H200.", "single points in HSE06, DD-PBE0, HISS, with the search for lower states, in our DFT code (168 atoms): 36 s on one H200.", "HSE06 relaxation and single point, in our DFT code (168 atoms): 18 s on one H200.", "single points in r²SCAN, HSE06, DD-PBE0, HISS, with the search for lower states, in our DFT code (168 atoms): 130 s on one H200.", "single points in HSE06, with the search for lower states, in our DFT code (168 atoms): 34 s on one H200."]}